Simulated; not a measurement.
{"formula": "Ce3FeInS7", "space_group": "P6_3", "property": "a calculation that gave no result", "of": {"calculation": "the dielectric response"}, "method": {"name": "the dielectric response, for the crystal as relaxed in r²SCAN", "program": "dft"}, "notes": ["Perturbation theory here doesn't take r²SCAN with spin. So this calculation moves atoms for the vibrations and the Born charges, and takes the electronic permittivity from HSE06, or failing that from PBEsol. It also repeats the whole in PBEsol, for comparison.", "The remaining notes are on the crystal's structure and ground state.", "r²SCAN leaves the 4f electron of trivalent Ce at the Fermi level, which can make an insulator a metal. A partly filled 4f shell has several states in r²SCAN, and a calculation can end in one that is up to 0.1 eV per atom above the lowest.", "Beside the open 4f shell of trivalent Ce, Eu or Yb, the gap in r²SCAN usually opens at the 4f levels, and was 4 to 8 times too narrow in our tests on five oxides.", "r²SCAN can choose the wrong magnetic order, or give one to a crystal that really has none."], "caution": "The crystal's structure or ground state is in some doubt; see the notes after the results.", "structure": {"cell": {"a": 10.053, "c": 6.337}, "sites": [["Ce", "6c", 0.1499, 0.3733, 0], ["Fe", "2a", 0, 0, 0.3177], ["In", "2b", "1/3", "2/3", 0.4296], ["S", "2b", "1/3", "2/3", 0.8092], ["S", "6c", 0.081, 0.5671, 0.2602], ["S", "6c", 0.0962, 0.2287, 0.5794]], "relaxed_in": "r²SCAN", "starting_structure": "a measured one from the Crystallography Open Database"}, "ground_state": {"method": "r²SCAN", "program": "dft", "energy_above_hull_meV_per_atom": 20, "magnetic_order": "ferrimagnetic", "kind_of_order_is_decided_in_this_method": false}, "notes_on_the_results": {"notes": ["The electrons did not reach self-consistency.", "The remaining notes are on the crystal's structure and ground state.", "The magnetic order is undecided, since the runs disagree on how the lowest states rank.", "In its magnetic order, a distortion strains the crystal by up to 0.4% and shifts atoms by up to 0.04 Å, which is averaged out in the structure that is given."]}, "run_times": {"this_calculation": ["r²SCAN finite-difference Γ-point phonons with their ground state, with its SCF unconverged (24 atoms, 80 k-points, spin-polarised): 18 min on 16 vCPUs (Intel Xeon).", "r²SCAN single point with Berry-phase polarisation, with its SCF unconverged, 72 runs (24 atoms, 96 k-points, spin-polarised): 6.9 to 35 min each on 16 vCPUs, summing to 22 h.", "Together these used 358 vCPU-hours."]}}